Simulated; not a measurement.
{"formula": "Na5Sm4Si4O16F", "space_group": "I-4", "property": "electronic permittivity and Born charges", "method": {"name": "HSE06 perturbation theory, with the ions held, on the structure from r²SCAN", "program": "our DFT code", "known_error": "In our tests of HSE06 on 19 crystals without moments, the electronic permittivity was typically 2% from the measured one, and at worst 35% too low, but no tested crystal had 4f in the core."}, "notes": ["The indices and the reflectance, at normal incidence, hold well below the gap and above the vibrations, and the polarisability is by Clausius and Mossotti's relation. A single permittivity is a mean over directions, and the single index and the reflectance follow from the mean electronic permittivity. The principal indices are listed lowest first, and the birefringence is their spread.", "Tensors have x along a and y in the plane of a and b, and a Born tensor is that of the atom at its site's listed position, with a row for each direction of the field. An element's sites are numbered in the structure's order.", "The structure's stability wasn't tested in HSE06.", "The remaining notes are on the crystal's structure and ground state.", "Sm is calculated as trivalent, with its 4f electrons held in the core, so their moment and levels are left out. Its PAW file is pslibrary's, regenerated with an added f projector that was set by agreement with VASP.", "Sm's empty 4f level may really lie below the conduction band, and narrow the gap.", "The gap in r²SCAN is usually too narrow, unless a real 4f level lies inside it."], "structure": {"cell": {"a": 11.768, "c": 5.455}, "sites": [["Na", "2a", 0, 0, 0], ["Na", "8g", 0.0889, 0.3944, 0.4866], ["Sm", "8g", 0.1164, 0.8167, 0.4773], ["Si", "8g", 0.1026, 0.2474, 0.9898], ["O", "8g", 0.035, 0.2116, 0.7413], ["O", "8g", 0.0477, 0.1849, 0.2273], ["O", "8g", 0.1075, 0.3851, 0.0239], ["O", "8g", 0.2026, 0.7671, 0.0591], ["F", "2b", 0, 0, 0.5]], "relaxed_in": "r²SCAN", "starting_structure": "a calculated one from the Materials Project"}, "values": {"electronic_permittivity": 2.9, "refractive_index": 1.7, "principal_refractive_indices": [1.699, 1.699, 1.708], "birefringence": 0.01, "reflectance_below_the_gap": 0.067, "electronic_polarisability_Å3_per_formula_unit": 34.9, "electronic_permittivity_tensor": [[2.89, 0, 0], [0, 2.89, 0], [0, 0, 2.92]], "born_charges_e": [{"site": "Na1", "mean": 1.14, "tensor": [[1.14, 0.02, 0], [-0.02, 1.14, 0], [0, 0, 1.15]]}, {"site": "Na2", "mean": 1.15, "tensor": [[1.18, 0.05, -0.01], [0.07, 1.19, 0.01], [-0.01, 0.01, 1.09]]}, {"site": "Sm", "mean": 3.75, "tensor": [[4.11, -0.17, -0.17], [-0.15, 3.49, 0], [-0.07, -0.06, 3.64]]}, {"site": "Si", "mean": 2.92, "tensor": [[2.76, 0.43, -0.02], [0.39, 2.64, 0.08], [-0.1, -0.01, 3.37]]}, {"site": "O1", "mean": -2.02, "tensor": [[-2.31, -0.04, -0.55], [-0.07, -1.33, -0.42], [-0.52, -0.41, -2.44]]}, {"site": "O2", "mean": -2.0, "tensor": [[-2.17, -0.15, 0.38], [-0.09, -1.38, 0.42], [0.4, 0.47, -2.46]]}, {"site": "O3", "mean": -1.79, "tensor": [[-1.9, -0.17, -0.01], [-0.14, -2.12, -0.09], [0.01, -0.11, -1.36]]}, {"site": "O4", "mean": -1.94, "tensor": [[-1.85, 0.26, 0.33], [0.2, -2.05, 0.02], [0.35, 0, -1.9]]}, {"site": "F", "mean": -1.41, "tensor": [[-1.66, -0.04, 0], [0.04, -1.66, 0], [0, 0, -0.91]]}]}, "ground_state": {"method": "r²SCAN", "program": "our DFT code", "energy_above_hull_meV_per_atom": 0, "magnetic_order_without_4f_moments": "none"}, "run_times": {"this_property": ["Our DFT code, HSE06 single point (30 atoms, 3×3×3 k-mesh): 71 s on 16 vCPUs (AMD EPYC).", "Our DFT code, HSE06 DFPT permittivity and Born charges with their ground state (30 atoms, 3×3×3 k-mesh): 5.5 min on 32 vCPUs (AMD EPYC).", "Together these used 3.2 vCPU-hours."]}}